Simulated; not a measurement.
{"material": "Fm-3m HoS(100) on Pnma Cr₃C₂(001)", "family": "joints between two conductors", "design": {"substrate": "Cr3C2", "film": "HoS", "fit": 1}, "method": "One abrupt interface between two stoichiometric slabs in vacuum, at 0 K, with the film strained to the substrate. Each crystal was relaxed beforehand in r²SCAN+rVV10 in VASP. The learned potential PET-MAD ranked its faces and endings, and with D3 chose the arrangement, and but for a ferromagnet set the film's thinning and inner displacements and each slab's far face, which DFT holds as they are. r²SCAN+rVV10 in our DFT code (PAW, 480 eV, dipole correction) relaxed up to 6 Å on each side of the interface, and the same atoms of each slab alone, for up to three pairs of endings. The values are those of the pair with the highest work of separation less what its two cuts cost in the potential.", "check_against_measurements": {"summary": "The works were compared with published values for 30 pairs. The 6 pairs of solid elements, whose values rest on estimated surface energies, were 0.27 J/m² off (root mean square), but the 24 of a metal on a carbide, nitride or boride, mostly measured as liquid drops and then raised by 28% (the median by which the solid metals' calculated surface energies exceed their liquids' measured surface tensions), were 1.3 J/m² too high on average, and their differences hardly beat predicting none (1.15 against 1.26 J/m²). The work functions of 41 faces, nearly all of elements, were 0.31 eV off, and 0.11 eV too low on average. Works between other compounds, and the distance, are unchecked. About a fifth of the library was added after this comparison: most of its magnets, ordered alloys and semimetals, every crystal of over 24 atoms, and those with Pr, Nd or a noble gas.", "properties": {"work of separation": {"bar": "missed, with an error in a change of 1.18 J/m², against a bar of 0.45 and 1.44 for predicting no change", "least_change_taken_as_resolved": "1.45 J/m²"}, "contact potential": {"bar": "missed, with an error in a change of 0.41 eV, against a bar of 0.30 and 0.82 for predicting no change", "least_change_taken_as_resolved": "0.45 eV"}}}, "warnings": ["The 4f electrons of Ho are held in the core, as for a trivalent atom.", "Nothing tests whether the two crystals would react, or whether this interface could be grown. Other faces, endings or oxygen contents can give very different values."], "caution": "Some of these results are doubtful; see the notes after them.", "substrate": {"formula": "Cr3C2", "space_group": "Pnma", "lattice_lengths_A": [5.432, 2.79, 11.383], "face": "(001)", "cells_in_the_ending": 1, "outer_planes_before_relaxing": "Cr, CrC at 0.4 Å, CrC at 1.8 Å, Cr at 2.2 Å", "bare_work_function_eV": 4.78}, "film": {"formula": "HoS", "space_group": "Fm-3m", "lattice_lengths_A": [5.457, 5.457, 5.457], "face": "(100)", "cells_in_the_ending": 1, "outer_planes_before_relaxing": "HoS, HoS at 2.7 Å", "bare_work_function_eV": 2.38}, "fit": "2 cells of HoS(100) on 2 of Cr₃C₂(001), with [010] along [100], in 30.3 Å² and 60 atoms; the film is strained by +2.2% and −0.5% in the plane and +0.0% along its normal", "values": {"work_of_separation_J_per_m2": 2.19, "shortest_distance_across_A": 2.39, "contact_potential_eV": -2.4}, "standard_errors": {}, "definitions": {"work_of_separation_J_per_m2": "The energy to part the interface into two relaxed slabs, with the film still strained.", "shortest_distance_across_A": "The shortest distance between an atom of the substrate and one of the film.", "contact_potential_eV": "The film's work function less the substrate's, on the bare faces that join."}, "search": ["the learned potential PET-MAD, with D3's dispersion, relaxed 32 placings of 2 pairs of endings, and has a work of separation of 2.23 J/m² for this one", "Cr₃C₂ ends, before relaxing and in one cell of its face, in Cr, CrC at 0.4 Å, CrC at 1.8 Å, Cr at 2.2 Å", "HoS ends, before relaxing and in one cell of its face, in HoS, HoS at 2.7 Å", "the potential has no spin, and was given Y in place of Ho"], "other_endings": ["in the same DFT with Cr₃C₂ ending in CrC, CrC at 0.9 Å, Cr at 2.3 Å, CrC at 2.7 Å, which ranks 0.34 J/m² behind: contact potential −1.92 eV and work of separation 1.85 J/m²"], "bonding": "shortest distance across 2.39 Å (S–Cr, the film's atom first); contacts within 1.17 times their covalent radii and 0.7 Å of both atoms' shortest: S–Cr 13.2 per nm² at 2.39–2.51 Å, Ho–Cr 13.2 per nm² at 2.60–2.98 Å, Ho–C 6.6 per nm² at 2.70 Å", "structure": {"cell_A": [[0.0, 5.432, 0.0], [-5.58, 0.0, 0.0], [0.0, 0.0, 38.4]], "symbols": "C Cr Cr C Cr Cr C C Cr Cr C Cr Cr C Cr Cr C C Cr Cr C Cr Cr C Cr Cr C C Cr Cr C Cr Cr C Cr Cr C C Cr Cr Ho S Ho S Ho S Ho S Ho S Ho S Ho S Ho S Ho S Ho S", "substrate_atoms": 40, "positions_from_the_learned_potential_A": [[-0.7, 3.15, 7.63], [-2.1, 1.8, 7.79], [-2.1, 4.4, 8.18], [-0.7, 0.46, 8.36], [-0.7, 2.8, 9.72], [-2.1, 0.76, 9.94], [-2.09, 4.19, 10.17], [-0.7, 1.32, 11.3], [-0.7, 4.73, 11.52], [-2.09, 2.66, 11.9], [-2.09, 4.87, 13.05], [-0.7, 1.02, 13.32], [-0.7, 3.69, 13.87], [-2.09, 2.14, 14.18], [-2.07, 5.38, 15.25], [-0.7, 2.05, 15.74], [-0.7, 4.06, 15.94], [-2.14, 1.52, 17.11], [-2.11, 3.49, 17.21], [-0.7, 0.19, 17.39], [-3.49, 3.15, 7.63], [-4.89, 1.8, 7.79], [-4.88, 4.4, 8.18], [-3.49, 0.46, 8.36], [-3.49, 2.8, 9.72], [-4.89, 0.76, 9.94], [-4.88, 4.19, 10.17], [-3.49, 1.32, 11.3], [-3.49, 4.73, 11.52], [-4.88, 2.66, 11.9], [-4.88, 4.87, 13.05], [-3.49, 1.02, 13.32], [-3.49, 3.69, 13.84], [-4.89, 2.14, 14.18], [-4.91, 5.38, 15.25], [-3.49, 2.01, 15.71], [-3.49, 3.99, 15.82], [-4.84, 1.52, 17.11], [-4.86, 3.49, 17.21], [-3.49, 0.02, 17.19], [-3.49, 1.13, 30.46], [-0.71, 1.13, 30.77], [-0.7, 1.13, 27.9], [-3.49, 1.13, 27.83], [-3.49, 1.13, 25.12], [-0.7, 1.13, 25.12], [-0.7, 1.13, 22.4], [-3.49, 1.15, 22.3], [-3.49, 1.48, 19.38], [-0.7, 1.02, 19.73], [-0.7, 3.85, 30.46], [-3.5, 3.85, 30.77], [-3.49, 3.85, 27.9], [-0.7, 3.85, 27.83], [-0.7, 3.85, 25.12], [-3.49, 3.85, 25.12], [-3.49, 3.87, 22.28], [-0.7, 3.85, 22.43], [-0.71, 3.78, 19.75], [-3.49, 4.13, 19.17]], "relaxed_positions_A": [[-0.7, 3.15, 7.63], [-2.1, 1.8, 7.79], [-2.1, 4.4, 8.18], [-0.7, 0.46, 8.36], [-0.7, 2.8, 9.72], [-2.1, 0.76, 9.94], [-2.09, 4.19, 10.17], [-0.7, 1.32, 11.3], [-0.7, 4.73, 11.52], [-2.09, 2.66, 11.9], [-2.09, 4.91, 13.04], [-0.7, 1.03, 13.32], [-0.7, 3.75, 13.86], [-2.09, 2.19, 14.15], [-2.08, 5.4, 15.3], [-0.7, 2.07, 15.7], [-0.7, 4.05, 15.94], [-2.15, 1.47, 17.04], [-2.11, 3.47, 17.22], [-0.7, 0.16, 17.37], [-3.49, 3.15, 7.63], [-4.89, 1.8, 7.79], [-4.88, 4.4, 8.18], [-3.49, 0.46, 8.36], [-3.49, 2.8, 9.72], [-4.89, 0.76, 9.94], [-4.88, 4.19, 10.17], [-3.49, 1.32, 11.3], [-3.49, 4.73, 11.52], [-4.88, 2.66, 11.9], [-4.88, 4.91, 13.04], [-3.49, 1.03, 13.32], [-3.49, 3.76, 13.86], [-4.89, 2.19, 14.15], [-4.9, 5.4, 15.3], [-3.49, 2.03, 15.65], [-3.49, 3.99, 15.86], [-4.83, 1.47, 17.04], [-4.87, 3.47, 17.22], [-3.49, 0.02, 17.23], [-3.49, 1.12, 30.39], [-0.7, 1.12, 30.69], [-0.7, 1.12, 27.83], [-3.49, 1.12, 27.76], [-3.49, 1.12, 25.05], [-0.7, 1.12, 25.05], [-0.7, 1.13, 22.34], [-3.49, 1.13, 22.28], [-3.49, 1.48, 19.38], [-0.7, 1.08, 19.71], [-0.7, 3.84, 30.39], [-3.49, 3.84, 30.69], [-3.49, 3.84, 27.83], [-0.7, 3.84, 27.76], [-0.7, 3.84, 25.05], [-3.49, 3.84, 25.05], [-3.49, 3.86, 22.16], [-0.7, 3.85, 22.41], [-0.7, 3.81, 19.75], [-3.49, 4.09, 19.2]], "largest_force_eV_per_A": 0.061}, "notes_on_the_results": {"known_limit": "Where our DFT code holds a lanthanide's 4f shell in the core, it uses pslibrary's PAW files with an added f projector. That projector was set by agreement with VASP, so a repeat in VASP isn't wholly independent. Where a line on other endings gives only their values, their warnings weren't printed. Such an ending may have a field, charge in its bands, next to no gap or rearranged atoms, as about half of those in a test of junctions did. "}, "run_times": ["structure search with the learned potential PET-MAD and D3 (60 atoms): 150 s on 16 vCPUs (AMD EPYC).", "r²SCAN+rVV10 relaxation of a slab in our DFT code, 5 runs (20 to 60 atoms): 24 to 397 s each on 16 vCPUs (AMD EPYC, Intel Xeon).", "r²SCAN+rVV10 single point of a slab in our DFT code, 5 runs (20 to 60 atoms): 13 to 153 s each on 16 vCPUs (AMD EPYC, Intel Xeon)."]}